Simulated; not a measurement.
{"formula": "NdNiC2", "space_group": "Amm2", "property": "phonon-limited electrical resistivity", "method": {"name": "Harmonic phonons and their coupling to the electrons by linear response in r²SCAN, without spin–orbit coupling, and then the Boltzmann equation, whose result our own script scales to the converged plasma energy", "program": "our DFT code", "known_error": "In our tests it gave 0.35 to 1.6 times the measured resistivities of 37 compounds, and typically 0.85 times, but no crystal in those tests has 4f moments."}, "notes": ["The mesh of phonons stands for a supercell 11 Å wide. The electrons' smearing of 0.4 eV, with which the phonons were calculated, can hide a weak charge-density wave. For the sums over the Fermi surface, the phonons and their coupling were interpolated onto a much denser mesh.", "The resistivity that is given without an axis is the inverse of the conductivity's mean over directions, the mean free path is a mean too, and the plasma energy a root mean square.", "The 4f moments of Nd, which would scatter the carriers too, are left out.", "In our tests on 20 superconductors, λ in r²SCAN was typically 1.5 times the value inferred from experiment.", "The remaining notes are on the crystal's structure and ground state.", "Nd is calculated as trivalent, with its 4f electrons held in the core, so their moment and levels are left out. Its PAW file is pslibrary's, regenerated with an added f projector that was set by agreement with VASP."], "caution": "Some of these results are doubtful; see the notes after them.", "values": {"resistivity_300K_microohm_cm": 65, "resistivity_by_axis_300K_microohm_cm": {"a": 40, "b": 84, "c": 110}, "resistivity_rise_300K_percent_per_K": 0.43, "resistivity_77K_microohm_cm": 6.9, "resistivity_of_8nm_wire_along_best_of_three_axes_300K_microohm_cm": 51, "current_weighted_mean_free_path_300K_nm": 3.6, "drude_lifetime_300K_fs": 7.6, "electronic_thermal_conductivity_by_wiedemann_franz_300K_W_per_m_K": 11, "plasma_energy_eV": 3.2, "plasma_energy_by_axis_eV": {"a": 4.2, "b": 2.7, "c": 2.3}, "root_mean_square_fermi_speed_1e6_m_per_s": 0.36, "states_of_both_spins_at_fermi_level_per_eV_per_atom": 0.39, "electron_phonon_coupling_lambda": 0.62, "transport_electron_phonon_coupling": 0.67, "phonon_energy_below_which_half_of_the_transport_coupling_lies_meV": 33, "phonon_energy_below_which_half_of_the_resistivity_at_77K_lies_meV": 14}, "structure": {"cell": {"a": 3.856, "b": 4.51, "c": 6.084}, "sites": [["Nd", "2a", 0, 0, 0], ["Ni", "2b", 0.5, 0, 0.3886], ["C", "4e", 0.5, 0.1506, 0.6981]], "relaxed_in": "r²SCAN", "starting_structure": "a calculated one from the Materials Project"}, "ground_state": {"method": "r²SCAN", "program": "our DFT code", "energy_above_hull_meV_per_atom": 0, "magnetic_order_without_4f_moments": "none"}, "notes_on_the_results": {"notes": ["In μΩ cm, the resistivity is 1207 times the transport coupling, λ_tr, over the square of the plasma energy in eV, times 0.84 for how fully 300 K excites the phonons, and times 0.95 for the rest: the current favours the states that scatter least, and the bands change within kT of the Fermi level. The rise with temperature and the value at 77 K are by Ziman's formula, which at 77 K lay 10 to 80% above the full Boltzmann equation in our tests.", "The wire is a square one along a, the best of three directions at right angles, whose walls scatter every electron diffusely. Wires in other directions may differ: in our two tests on cubic metals, they gave up to 7% more in NiAl, and about twice as much in ReO₃.", "The mean free path isn't scaled to the converged plasma energy, and its convergence with the mesh for the Fermi surface wasn't checked. With an eighth of the points on the mesh for the Fermi surface, the resistivity comes out 2% lower, and changes by up to 2% along single directions, and the wire's differs by 2%. The full mesh's density of states is within 3% of the converged one. The phonons' own mesh wasn't refined. The phonons were calculated directly at none of the wavevectors that would double the primitive cell, so an instability there could be missed."]}, "run_times": {"this_property": ["Our DFT code, r²SCAN single point (4 atoms, 150 k-points): 6 s on 4 vCPUs (AMD EPYC).", "Our DFT code, r²SCAN relaxation (4 atoms, 672 k-points, 4 steps): 14 s on 4 vCPUs (AMD EPYC).", "Our DFT code, r²SCAN relaxation (4 atoms, 4,032 k-points, 3 steps): 14 s on 16 vCPUs (AMD EPYC).", "Our DFT code, r²SCAN DFPT electron–phonon coupling with its ground state, Boltzmann resistivity and Eliashberg equations (4 atoms, 9×9×9 k-mesh, 3×3×3 q-mesh, 22×22×22 fine k- and q-mesh): 17 min on 16 vCPUs (AMD EPYC).", "Together these used 4.7 vCPU-hours."]}}